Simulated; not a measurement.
{"material": "amorphous Hf₀.₈Mg₀.₂O₁.₈ on Si", "family": "amorphous insulators on silicon, germanium and other cubic channels", "design": {"channel": "Si", "host": "Hf", "guest": "Mg", "share": 0.2, "nitrogen": 0}, "what": "one periodic stack of amorphous Hf₀.₈Mg₀.₂O₁.₈ and Si(001), with two interfaces", "formula": "Hf32Mg8O88Si88", "method": "A stack is periodic, with two abrupt interfaces on Si(001), and has no native oxide, interlayer, hydrogen or fixed charge. The insulator has just enough extra anions to take the electrons of the faces' cut bonds. The insulator was melted and quenched between the faces by the learned potential PET-MAD, with every mass set to 25 u, under restraints that keep the channel whole, its back bonds free of anions, the anions apart and the film unpolarised. Then r²SCAN relaxed it for up to about eight steps at one k-point, with the channel's inner planes held, and lined up the two sides by the potentials at their atoms. The insulator's edges are medians over 6 cells of the glass alone, which PET-MAD quenched and r²SCAN relaxed. They are from PBE0 with 1/ε∞ of exact exchange, in one snapshot of PET-MAD's zero-point and 300 K vibrations. The channel's edges are HSE06's at r²SCAN's lattice, with the valence edge raised as spin–orbit coupling raises r²SCAN's. The code is our DFT code, but for the channel's lattice and spin–orbit shift and the glass's ε∞, which are VASP's.", "check_against_measurements": {"summary": "This method failed its check, against internal photoemission from one group on 12 channels and photoemission from seven groups on silicon. Between channels, a change in the insulator's conduction edge over the channel's valence edge was 0.68 eV off (root mean square), where 0.5 was allowed and predicting no change gives 0.70. A change of insulator was 0.69 eV off for electrons, against 0.64, and 0.87 for holes, against 0.92. Without silica, both were about twice as far off as predicting no change. Against internal photoemission, the conduction edges of insulators other than silica lay 0.5 eV too low on silicon, on average, and 0.5 eV too high on germanium. Barriers for holes were 0.7 eV too high on average, and Al₂O₃'s and HfO₂'s on silicon 0.9 to 2.3 eV too high. Nine of the alloy channels weren't compared, SiGe among them. The channel's gap, which the barrier for electrons subtracts, is unchecked, as are the density, the permittivity and the bonds.", "properties": {}}, "caveats": ["The potential feels no long-range field, and it sets where the ions near the interface end up, and so the interface's dipole. Melting eight pairs again in r²SCAN moved their mean barriers by up to 0.7 eV, and the standard errors leave that out.", "A stack has a gap if r²SCAN gives it over 0.3 eV at its one k-point. The others are averaged in, and the mean is unsound if they are the majority.", "By our own rule, a cell is partly crystallised if its cations' strongest Bragg peak is over half a perfect crystal's. Glassy ones have 0.15 to 0.4 of it, and some lie between.", "The hybrid's gaps of these glasses can miss those of real films by about 2 eV either way. Silica's is 9.9 eV against a measured 8.9 (Afanas'ev and Stesmans, 2000)."], "against_photoemission": "This very pair wasn't compared. In the check's HfO₂ on Si, the insulator's conduction edge over the channel's valence edge is 0.65 eV below the median of 3 series of measurements (whose values span 0.1 eV), and the barrier for holes is 1.12 eV above the median of 6 series of measurements (whose values span 0.6 eV). In the check's Hf₀.₉Si₀.₁O₂ on Si, the insulator's conduction edge over the channel's valence edge is 0.25 eV below one group's measured value, and the barrier for holes is 0.63 eV above one group's measured value. This design may miss by another amount.", "this_stack": {"electron_barrier_ev": 1.691, "hole_barrier_ev": 3.38, "r2scan_gap_at_one_k_point_ev": 1.229}, "mean_of_all_stacks": {"electron_barrier_ev": 1.671, "hole_barrier_ev": 3.401, "percent_with_a_gap": 90.0}, "partly_crystallised": false, "strongest_bragg_peak_of_the_cations": 0.428, "mean_atom_of_the_channel_faces": {"bonds_to_insulator_anions": 2.0, "bonds_to_insulator_cations": 0.0, "bonds_along_the_face": 0.0, "share_with_under_four_bonds": 0.0}, "largest_force_left_ev_angstrom": 0.099, "quench_ps": 13.8, "structure_from_learned_potential": {"lattice_angstrom": [[10.88, 0.0, 0.0], [0.0, 10.88, 0.0], [0.0, 0.0, 29.561]], "sites_fractional": [["Si", 0.9779, 0.9837, 0.4638], ["Si", 0.2715, 0.2732, 0.4558], ["Si", 0.0061, 0.5165, 0.4562], ["Si", 0.2224, 0.7135, 0.4553], ["Si", 0.5127, 0.0409, 0.455], ["Si", 0.7365, 0.2241, 0.4696], ["Si", 0.4708, 0.4857, 0.4644], ["Si", 0.777, 0.7686, 0.466], ["Si", 0.1188, 0.3729, 0.4134], ["Si", 0.3788, 0.1404, 0.4072], ["Si", 0.1261, 0.8794, 0.4177], ["Si", 0.3737, 0.6188, 0.4116], ["Si", 0.6314, 0.3797, 0.4232], ["Si", 0.8696, 0.1221, 0.4167], ["Si", 0.6255, 0.8766, 0.4205], ["Si", 0.871, 0.6326, 0.4132], ["Si", 0.9957, 0.2452, 0.3692], ["Si", 0.2505, 0.0017, 0.3688], ["Si", 0.0021, 0.755, 0.3686], ["Si", 0.2463, 0.4958, 0.3667], ["Si", 0.5119, 0.2635, 0.3676], ["Si", 0.7469, 0.9966, 0.3695], ["Si", 0.5027, 0.7525, 0.3704], ["Si", 0.7473, 0.5006, 0.3706], ["Si", 0.125, 0.125, 0.322], ["Si", 0.375, 0.375, 0.322], ["Si", 0.125, 0.625, 0.322], ["Si", 0.375, 0.875, 0.322], ["Si", 0.625, 0.125, 0.322], ["Si", 0.875, 0.375, 0.322], ["Si", 0.625, 0.625, 0.322], ["Si", 0.875, 0.875, 0.322], ["Si", 0.0, 0.0, 0.276], ["Si", 0.25, 0.25, 0.276], ["Si", 0.0, 0.5, 0.276], ["Si", 0.25, 0.75, 0.276], ["Si", 0.5, 0.0, 0.276], ["Si", 0.75, 0.25, 0.276], ["Si", 0.5, 0.5, 0.276], ["Si", 0.75, 0.75, 0.276], ["Si", 0.125, 0.375, 0.23], ["Si", 0.375, 0.125, 0.23], ["Si", 0.125, 0.875, 0.23], ["Si", 0.375, 0.625, 0.23], ["Si", 0.625, 0.375, 0.23], ["Si", 0.875, 0.125, 0.23], ["Si", 0.625, 0.875, 0.23], ["Si", 0.875, 0.625, 0.23], ["Si", 0.0, 0.25, 0.184], ["Si", 0.25, 0.0, 0.184], ["Si", 0.0, 0.75, 0.184], ["Si", 0.25, 0.5, 0.184], ["Si", 0.5, 0.25, 0.184], ["Si", 0.75, 0.0, 0.184], ["Si", 0.5, 0.75, 0.184], ["Si", 0.75, 0.5, 0.184], ["Si", 0.125, 0.125, 0.138], ["Si", 0.375, 0.375, 0.138], ["Si", 0.125, 0.625, 0.138], ["Si", 0.375, 0.875, 0.138], ["Si", 0.625, 0.125, 0.138], ["Si", 0.875, 0.375, 0.138], ["Si", 0.625, 0.625, 0.138], ["Si", 0.875, 0.875, 0.138], ["Si", 0.0006, 0.9994, 0.0912], ["Si", 0.2526, 0.247, 0.0901], ["Si", 0.9977, 0.5011, 0.0942], ["Si", 0.257, 0.7465, 0.0931], ["Si", 0.5013, 0.997, 0.0897], ["Si", 0.7485, 0.2481, 0.0929], ["Si", 0.5017, 0.4985, 0.0894], ["Si", 0.7484, 0.7491, 0.0897], ["Si", 0.1216, 0.3784, 0.049], ["Si", 0.3741, 0.1176, 0.0417], ["Si", 0.1331, 0.8715, 0.0488], ["Si", 0.3794, 0.6281, 0.043], ["Si", 0.6294, 0.3691, 0.0441], ["Si", 0.8678, 0.1213, 0.0463], ["Si", 0.6235, 0.8692, 0.0405], ["Si", 0.8712, 0.6155, 0.046], ["Si", 0.9798, 0.2669, 0.0063], ["Si", 0.2691, 0.965, 0.9967], ["Si", 0.0209, 0.7282, 0.0081], ["Si", 0.2214, 0.5259, 0.0039], ["Si", 0.5239, 0.2244, 0.9989], ["Si", 0.7322, 0.0138, 0.9958], ["Si", 0.4846, 0.7626, 0.9904], ["Si", 0.7736, 0.4699, 0.9962], ["Hf", 0.36, 0.3733, 0.9135], ["O", 0.5149, 0.0177, 0.7786], ["O", 0.0398, 0.1798, 0.5886], ["Hf", 0.419, 0.4521, 0.8115], ["O", 0.4089, 0.7209, 0.5823], ["O", 0.3524, 0.5683, 0.6936], ["O", 0.8589, 0.5953, 0.6882], ["O", 0.4547, 0.9554, 0.5913], ["O", 0.0307, 0.402, 0.7434], ["Mg", 0.7214, 0.3631, 0.5989], ["O", 0.1967, 0.0421, 0.8559], ["O", 0.4636, 0.2452, 0.8163], ["Mg", 0.3282, 0.9601, 0.899], ["Hf", 0.9682, 0.4491, 0.6782], ["Mg", 0.1307, 0.2189, 0.6438], ["Hf", 0.4109, 0.1973, 0.7437], ["O", 0.7428, 0.0049, 0.8145], ["O", 0.6131, 0.6255, 0.6946], ["O", 0.1865, 0.8405, 0.7605], ["Hf", 0.1119, 0.8849, 0.8259], ["Hf", 0.1363, 0.4546, 0.7971], ["O", 0.5386, 0.7085, 0.9432], ["Mg", 0.822, 0.8305, 0.5643], ["O", 0.158, 0.5356, 0.5738], ["O", 0.7609, 0.5018, 0.859], ["O", 0.2963, 0.5715, 0.7906], ["O", 0.1868, 0.7301, 0.6253], ["O", 0.0958, 0.1602, 0.704], ["O", 0.1134, 0.617, 0.4694], ["O", 0.7124, 0.5224, 0.9506], ["O", 0.9359, 0.7013, 0.5958], ["O", 0.809, 0.6279, 0.777], ["O", 0.7725, 0.1774, 0.617], ["Hf", 0.2566, 0.2079, 0.8292], ["O", 0.4697, 0.7819, 0.7618], ["O", 0.6239, 0.358, 0.6586], ["O", 0.3082, 0.8417, 0.8453], ["O", 0.7875, 0.7259, 0.8838], ["O", 0.8842, 0.8723, 0.4808], ["Hf", 0.0256, 0.8311, 0.6378], ["O", 0.013, 0.051, 0.5125], ["O", 0.6899, 0.2193, 0.8699], ["O", 0.0605, 0.1787, 0.9745], ["O", 0.4878, 0.5452, 0.5148], ["O", 0.2102, 0.9974, 0.9475], ["O", 0.134, 0.3958, 0.6528], ["O", 0.2307, 0.9355, 0.5647], ["Hf", 0.5109, 0.4752, 0.6959], ["O", 0.1203, 0.6289, 0.9879], ["Mg", 0.308, 0.7012, 0.7424], ["Hf", 0.9094, 0.6312, 0.8372], ["O", 0.5462, 0.4953, 0.7629], ["Hf", 0.5196, 0.9265, 0.7158], ["O", 0.868, 0.3042, 0.697], ["O", 0.8004, 0.2384, 0.5198], ["O", 0.94, 0.8126, 0.7946], ["O", 0.057, 0.6202, 0.7884], ["O", 0.0272, 0.0262, 0.7745], ["Hf", 0.8793, 0.1132, 0.5646], ["O", 0.6932, 0.845, 0.7386], ["O", 0.4032, 0.3033, 0.6859], ["O", 0.3801, 0.87, 0.9771], ["Mg", 0.7328, 0.643, 0.6425], ["Hf", 0.6366, 0.6061, 0.8958], ["O", 0.091, 0.2599, 0.8082], ["O", 0.9589, 0.8048, 0.9673], ["Hf", 0.8965, 0.8551, 0.9098], ["O", 0.9502, 0.8469, 0.7001], ["O", 0.6754, 0.5342, 0.5904], ["Hf", 0.2275, 0.5506, 0.6433], ["Mg", 0.3243, 0.5789, 0.5478], ["Hf", 0.6486, 0.1603, 0.8067], ["Hf", 0.9805, 0.5401, 0.5665], ["O", 0.4114, 0.0165, 0.4946], ["O", 0.6242, 0.1179, 0.9791], ["O", 0.2829, 0.7313, 0.5052], ["O", 0.3019, 0.3393, 0.7698], ["O", 0.2746, 0.4695, 0.957], ["O", 0.7379, 0.9947, 0.5538], ["O", 0.8807, 0.3663, 0.9838], ["Hf", 0.4789, 0.8685, 0.8261], ["O", 0.5454, 0.8006, 0.5097], ["O", 0.0916, 0.6101, 0.6922], ["O", 0.5505, 0.2083, 0.5858], ["O", 0.8287, 0.097, 0.7268], ["O", 0.5039, 0.9857, 0.8789], ["O", 0.3749, 0.4631, 0.6077], ["Hf", 0.0894, 0.1248, 0.9111], ["O", 0.9477, 0.4775, 0.5048], ["O", 0.6174, 0.1331, 0.476], ["O", 0.2581, 0.2196, 0.9015], ["O", 0.9907, 0.4641, 0.8447], ["Hf", 0.1818, 0.0041, 0.7262], ["O", 0.7586, 0.7053, 0.5162], ["Hf", 0.6132, 0.0391, 0.5991], ["O", 0.0296, 0.7553, 0.87], ["Hf", 0.9637, 0.6866, 0.7351], ["O", 0.4879, 0.4828, 0.8772], ["O", 0.9605, 0.2424, 0.8949], ["O", 0.2212, 0.2058, 0.5006], ["Hf", 0.5959, 0.6733, 0.5567], ["O", 0.2676, 0.4001, 0.8514], ["O", 0.9893, 0.9868, 0.8801], ["Hf", 0.4162, 0.2897, 0.6185], ["Hf", 0.8466, 0.3332, 0.8579], ["O", 0.6197, 0.0355, 0.6687], ["O", 0.58, 0.7075, 0.8333], ["O", 0.3636, 0.3815, 0.4751], ["Hf", 0.8422, 0.944, 0.7637], ["O", 0.1699, 0.9448, 0.6592], ["O", 0.9039, 0.4294, 0.6111], ["O", 0.6778, 0.7828, 0.6032], ["O", 0.2756, 0.0964, 0.7753], ["Hf", 0.3925, 0.8655, 0.5302], ["Hf", 0.1741, 0.1042, 0.5515], ["Hf", 0.3192, 0.8592, 0.6266], ["O", 0.7679, 0.9743, 0.9428], ["Hf", 0.6351, 0.6733, 0.7621], ["O", 0.4785, 0.2796, 0.9507], ["Hf", 0.7183, 0.2014, 0.6855], ["Hf", 0.9741, 0.2178, 0.7526], ["O", 0.4074, 0.8172, 0.6814], ["Mg", 0.635, 0.0828, 0.9098], ["O", 0.9412, 0.9475, 0.598], ["O", 0.6011, 0.2224, 0.7404], ["O", 0.8195, 0.2573, 0.7968], ["O", 0.2743, 0.1877, 0.603], ["O", 0.3727, 0.048, 0.7027]]}, "structure_after_r2scan": {"lattice_angstrom": [[10.88, 0.0, 0.0], [0.0, 10.88, 0.0], [0.0, 0.0, 29.561]], "sites_fractional": [["Si", 0.979, 0.9835, 0.4636], ["Si", 0.2735, 0.2765, 0.4559], ["Si", 0.0098, 0.5194, 0.4555], ["Si", 0.224, 0.7165, 0.4533], ["Si", 0.513, 0.0432, 0.4537], ["Si", 0.7369, 0.2236, 0.4678], ["Si", 0.4731, 0.4882, 0.4631], ["Si", 0.7789, 0.7687, 0.4646], ["Si", 0.1196, 0.3731, 0.4139], ["Si", 0.3789, 0.1434, 0.4067], ["Si", 0.1273, 0.8823, 0.4173], ["Si", 0.375, 0.62, 0.4105], ["Si", 0.6337, 0.3814, 0.4231], ["Si", 0.8702, 0.121, 0.4164], ["Si", 0.6252, 0.8771, 0.421], ["Si", 0.8727, 0.633, 0.4127], ["Si", 0.9964, 0.2454, 0.369], ["Si", 0.2517, 0.0035, 0.3682], ["Si", 0.0034, 0.7561, 0.3682], ["Si", 0.2466, 0.4956, 0.3665], ["Si", 0.5131, 0.2652, 0.3671], ["Si", 0.7467, 0.9958, 0.3692], ["Si", 0.5042, 0.7537, 0.3698], ["Si", 0.7486, 0.5012, 0.3698], ["Si", 0.125, 0.125, 0.322], ["Si", 0.375, 0.375, 0.322], ["Si", 0.125, 0.625, 0.322], ["Si", 0.375, 0.875, 0.322], ["Si", 0.625, 0.125, 0.322], ["Si", 0.875, 0.375, 0.322], ["Si", 0.625, 0.625, 0.322], ["Si", 0.875, 0.875, 0.322], ["Si", 0.0, 0.0, 0.276], ["Si", 0.25, 0.25, 0.276], ["Si", 0.0, 0.5, 0.276], ["Si", 0.25, 0.75, 0.276], ["Si", 0.5, 0.0, 0.276], ["Si", 0.75, 0.25, 0.276], ["Si", 0.5, 0.5, 0.276], ["Si", 0.75, 0.75, 0.276], ["Si", 0.125, 0.375, 0.23], ["Si", 0.375, 0.125, 0.23], ["Si", 0.125, 0.875, 0.23], ["Si", 0.375, 0.625, 0.23], ["Si", 0.625, 0.375, 0.23], ["Si", 0.875, 0.125, 0.23], ["Si", 0.625, 0.875, 0.23], ["Si", 0.875, 0.625, 0.23], ["Si", 0.0, 0.25, 0.184], ["Si", 0.25, 0.0, 0.184], ["Si", 0.0, 0.75, 0.184], ["Si", 0.25, 0.5, 0.184], ["Si", 0.5, 0.25, 0.184], ["Si", 0.75, 0.0, 0.184], ["Si", 0.5, 0.75, 0.184], ["Si", 0.75, 0.5, 0.184], ["Si", 0.125, 0.125, 0.138], ["Si", 0.375, 0.375, 0.138], ["Si", 0.125, 0.625, 0.138], ["Si", 0.375, 0.875, 0.138], ["Si", 0.625, 0.125, 0.138], ["Si", 0.875, 0.375, 0.138], ["Si", 0.625, 0.625, 0.138], ["Si", 0.875, 0.875, 0.138], ["Si", 0.0006, 0.9994, 0.0915], ["Si", 0.252, 0.2471, 0.0905], ["Si", 0.9982, 0.5005, 0.094], ["Si", 0.2565, 0.7468, 0.093], ["Si", 0.5011, 0.9968, 0.0898], ["Si", 0.7479, 0.2478, 0.093], ["Si", 0.5015, 0.4986, 0.0897], ["Si", 0.7492, 0.748, 0.09], ["Si", 0.1218, 0.3772, 0.0487], ["Si", 0.3722, 0.1173, 0.0418], ["Si", 0.1309, 0.871, 0.0485], ["Si", 0.3786, 0.6269, 0.0431], ["Si", 0.6281, 0.3696, 0.0442], ["Si", 0.8675, 0.1204, 0.0467], ["Si", 0.6234, 0.8676, 0.0409], ["Si", 0.871, 0.615, 0.0458], ["Si", 0.9779, 0.2666, 0.007], ["Si", 0.2692, 0.9631, 0.9973], ["Si", 0.0209, 0.7262, 0.0079], ["Si", 0.221, 0.5253, 0.0041], ["Si", 0.5225, 0.2237, 0.9997], ["Si", 0.7309, 0.0132, 0.9968], ["Si", 0.4841, 0.7617, 0.9912], ["Si", 0.7738, 0.4683, 0.9968], ["Hf", 0.3589, 0.3718, 0.9138], ["O", 0.5158, 0.0132, 0.7814], ["O", 0.0436, 0.1818, 0.5882], ["Hf", 0.4186, 0.4514, 0.8117], ["O", 0.4131, 0.7198, 0.5805], ["O", 0.3429, 0.5776, 0.6976], ["O", 0.854, 0.5931, 0.687], ["O", 0.4585, 0.9524, 0.5902], ["O", 0.0318, 0.4005, 0.7426], ["Mg", 0.7284, 0.3739, 0.6023], ["O", 0.1946, 0.0407, 0.8562], ["O", 0.4648, 0.245, 0.8167], ["Mg", 0.326, 0.9564, 0.8994], ["Hf", 0.9663, 0.4482, 0.6778], ["Mg", 0.1339, 0.2203, 0.6438], ["Hf", 0.413, 0.1967, 0.7458], ["O", 0.7465, 0.0029, 0.8136], ["O", 0.6088, 0.6267, 0.6933], ["O", 0.1852, 0.8411, 0.7611], ["Hf", 0.1077, 0.8854, 0.826], ["Hf", 0.1336, 0.4531, 0.7976], ["O", 0.5371, 0.7074, 0.9437], ["Mg", 0.8341, 0.8323, 0.5604], ["O", 0.1712, 0.5311, 0.574], ["O", 0.7589, 0.4995, 0.8593], ["O", 0.2921, 0.5705, 0.7939], ["O", 0.1932, 0.7288, 0.6251], ["O", 0.0965, 0.1594, 0.7042], ["O", 0.1175, 0.6192, 0.4694], ["O", 0.7126, 0.5211, 0.9509], ["O", 0.9475, 0.7022, 0.592], ["O", 0.8035, 0.6245, 0.7764], ["O", 0.7782, 0.177, 0.617], ["Hf", 0.2533, 0.2071, 0.8299], ["O", 0.4663, 0.7811, 0.7615], ["O", 0.6187, 0.3506, 0.6576], ["O", 0.3052, 0.84, 0.8452], ["O", 0.7832, 0.7252, 0.883], ["O", 0.8873, 0.8701, 0.4813], ["Hf", 0.0307, 0.8319, 0.6369], ["O", 0.0173, 0.0507, 0.512], ["O", 0.6912, 0.215, 0.8708], ["O", 0.0566, 0.177, 0.9747], ["O", 0.4921, 0.551, 0.5134], ["O", 0.2091, 0.9952, 0.9481], ["O", 0.1331, 0.3967, 0.6528], ["O", 0.2336, 0.938, 0.5657], ["Hf", 0.4998, 0.4831, 0.6892], ["O", 0.1202, 0.6275, 0.9872], ["Mg", 0.3023, 0.6996, 0.7479], ["Hf", 0.9046, 0.6298, 0.8361], ["O", 0.5348, 0.4939, 0.7596], ["Hf", 0.5233, 0.9267, 0.7165], ["O", 0.8652, 0.3049, 0.6968], ["O", 0.8037, 0.2402, 0.5174], ["O", 0.9373, 0.8095, 0.7932], ["O", 0.0528, 0.6172, 0.7865], ["O", 0.0267, 0.0245, 0.7749], ["Hf", 0.8812, 0.1194, 0.5635], ["O", 0.6941, 0.8399, 0.7388], ["O", 0.4042, 0.2972, 0.6888], ["O", 0.3804, 0.8694, 0.9773], ["Mg", 0.7288, 0.6569, 0.6437], ["Hf", 0.6349, 0.6036, 0.8964], ["O", 0.0888, 0.2587, 0.808], ["O", 0.9584, 0.8004, 0.9663], ["Hf", 0.8933, 0.8527, 0.9097], ["O", 0.9492, 0.8451, 0.6986], ["O", 0.6747, 0.5444, 0.5935], ["Hf", 0.2289, 0.5508, 0.6449], ["Mg", 0.324, 0.5915, 0.544], ["Hf", 0.65, 0.1563, 0.8075], ["Hf", 0.9926, 0.5389, 0.5659], ["O", 0.4081, 0.019, 0.4922], ["O", 0.6228, 0.1167, 0.9801], ["O", 0.2866, 0.7381, 0.5029], ["O", 0.3003, 0.3384, 0.7713], ["O", 0.2761, 0.4688, 0.9574], ["O", 0.7483, 0.9961, 0.5514], ["O", 0.8801, 0.3649, 0.9832], ["Hf", 0.4766, 0.8646, 0.8266], ["O", 0.5517, 0.8134, 0.5113], ["O", 0.0845, 0.6108, 0.6896], ["O", 0.5514, 0.1855, 0.5895], ["O", 0.833, 0.0959, 0.7257], ["O", 0.503, 0.9814, 0.8798], ["O", 0.396, 0.4622, 0.6214], ["Hf", 0.0883, 0.1231, 0.912], ["O", 0.9538, 0.4807, 0.5047], ["O", 0.6166, 0.1346, 0.4757], ["O", 0.2557, 0.218, 0.9023], ["O", 0.9876, 0.4633, 0.8439], ["Hf", 0.1829, 0.0048, 0.7269], ["O", 0.7587, 0.7027, 0.5144], ["Hf", 0.6249, 0.0165, 0.6001], ["O", 0.0247, 0.7544, 0.8687], ["Hf", 0.9578, 0.6849, 0.734], ["O", 0.4872, 0.4801, 0.8777], ["O", 0.9631, 0.2429, 0.8943], ["O", 0.2233, 0.2121, 0.5015], ["Hf", 0.5982, 0.6785, 0.5556], ["O", 0.2667, 0.3969, 0.8521], ["O", 0.9873, 0.9849, 0.8808], ["Hf", 0.4274, 0.2792, 0.622], ["Hf", 0.8454, 0.3312, 0.8584], ["O", 0.6287, 0.0271, 0.6696], ["O", 0.5757, 0.7015, 0.8325], ["O", 0.3661, 0.3853, 0.475], ["Hf", 0.8421, 0.9423, 0.7621], ["O", 0.1758, 0.9411, 0.6605], ["O", 0.9081, 0.4319, 0.6098], ["O", 0.6822, 0.7986, 0.6017], ["O", 0.2752, 0.096, 0.7762], ["Hf", 0.3938, 0.8724, 0.5293], ["Hf", 0.1775, 0.1072, 0.5516], ["Hf", 0.3246, 0.8594, 0.6262], ["O", 0.7671, 0.973, 0.9438], ["Hf", 0.6288, 0.6674, 0.7614], ["O", 0.4773, 0.2774, 0.951], ["Hf", 0.7187, 0.1977, 0.6846], ["Hf", 0.9734, 0.2176, 0.7522], ["O", 0.4285, 0.8196, 0.6767], ["Mg", 0.6319, 0.0811, 0.9113], ["O", 0.9469, 0.9492, 0.5983], ["O", 0.604, 0.211, 0.7408], ["O", 0.8192, 0.2569, 0.7971], ["O", 0.2787, 0.1893, 0.6039], ["O", 0.3755, 0.0452, 0.7047]]}, "definitions": "The barrier for holes is the channel's valence edge less the insulator's, and that for electrons is the insulator's conduction edge less the channel's. By our own rule, the glass's valence edge passes over one filled level for every 20 anions, which in oxides usually puts it 0.2 to 0.7 eV under the highest, and with nitrogen can put it further. Its conduction edge passes over up to as many empty levels that are spread over fewer than ten atoms.", "run_times": ["r²SCAN and HSE06 on the channel's crystal in our DFT code (8 atoms): 26 s on 16 vCPUs (Intel Xeon).", "melt, quench and vibrations of the glass with PET-MAD, 6 runs (98 atoms): 1,162 to 2,651 s each on 4 vCPUs (AMD EPYC, Intel Xeon).", "r²SCAN relaxation of the glass in our DFT code, 6 runs (98 atoms): 187 to 298 s each on 16 vCPUs (AMD EPYC).", "levels of the glass in our DFT code, once with HSE06 and twice with dielectric-dependent PBE0, 6 runs (98 atoms): 358 to 426 s each on 16 vCPUs (AMD EPYC).", "melt and quench of the insulator on the channel with PET-MAD, 10 runs (216 atoms): 717 to 1,215 s each on 16 vCPUs (AMD EPYC, Intel Xeon).", "r²SCAN relaxation of the stack in our DFT code, 10 runs (216 atoms): 126 to 201 s each on 16 vCPUs (AMD EPYC, Intel Xeon)."]}